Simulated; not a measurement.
{"formula": "Pr2Te4O11", "space_group": "C2/c", "property": "the band gap in LAK, TASK, mTASK or HLE17, semilocal stand-ins for a hybrid", "method": {"name": "a meta-GGA made for gaps, starting from the crystal as relaxed in r²SCAN", "program": "VASP 6.6.1", "settings": {"functional": "mTASK"}, "run_in": "mTASK", "in_general": "Each meta-GGA is self-consistent on the ground state's structure and magnetic order, without spin–orbit coupling. Against measured gaps, our mean signed errors for s–p semiconductors and for insulators over 4.5 eV were: TASK +0.1 and −0.5 eV, mTASK +0.4 and +0.5, LAK −0.2 and −2.4, HLE17 −0.3 and −1.7, and r²SCAN −0.6 and −2.5. All were low for oxides with empty d shells, and TASK averaged −0.7 in oxides and fluorides. VASP gives the levels, and our own scripts find the band edges. Any check in GPAW calls Libxc through a wrapper of our own for LAK and HLE17, and makes some of its PAW files afresh.", "caveats": ["Our PAW files hold the 4f electrons of Pr in the core, as those of a trivalent ion, so its 4f moments and levels are left out unless a method treats that shell by name."]}, "values": {"band_gap_in_mTASK_in_eV": 4.82, "excess_of_the_least_direct_gap_over_the_band_gap_in_mTASK_in_eV": 0.17}, "structure": {"cell": {"a": 12.756, "b": 5.283, "c": 16.475, "beta": 105.44}, "sites": [["Pr", "8f", 0.1178, 0.2449, 0.0375], ["Te", "8f", 0.1184, 0.2261, 0.7011], ["Te", "8f", 0.1319, 0.2205, 0.3727], ["O", "4e", 0, 0.6522, 0.25], ["O", "8f", 0.0255, 0.0953, 0.6008], ["O", "8f", 0.0734, 0.3765, 0.4531], ["O", "8f", 0.1456, 0.45, 0.1716], ["O", "8f", 0.2073, 0.0389, 0.9421], ["O", "8f", 0.2515, 0.4312, 0.3727]], "relaxed_in": "r²SCAN", "starting_structure": "a measured one from the Crystallography Open Database"}, "notes_on_the_results": {"notes": ["Band gap in mTASK, by VASP, on the structure that r²SCAN gave: 4.82 eV, indirect, from Γ to a point near k = (0, 0.56, 0). The least direct gap is 4.99 eV, at a point near k = (1, 0.34, 0). Here k is in the reciprocal axes of the conventional cell.", "Band gap in r²SCAN itself, by our DFT code in the ground state: 3.84 eV, indirect, from Γ to a point near k = (0, 0.57, 0)."]}, "run_times": {"this_calculation": ["VASP, mTASK ground state and band-edge search (34 atoms, 25 k-points): 20 min on 16 vCPUs (AMD EPYC)."]}}